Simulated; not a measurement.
{"formula": "C11H20AuClN4O", "space_group": "P-1", "property": "spin–orbit splittings at the band edges", "method": {"name": "r²SCAN with spin–orbit coupling", "program": "dft", "known_error": "In our tests on 11 semiconductors with no atom heavier than tellurium, r²SCAN's split-off energies were typically 5% under the measured ones (in Carrier and Wei, arXiv:cond-mat/0403409), while its gaps are usually too narrow, and its spin splittings have had only one test against measurement (Sakano et al., arXiv:1205.3005)."}, "notes": ["The bands, and so the gap, were made self-consistent with spin–orbit coupling, with no atom moved.", "The crystal has an inversion, which with time reversal keeps every level twofold, so no band's spins are split.", "Coordinates of k are in the reciprocal axes of the conventional cell.", "The remaining notes are on the crystal's structure and ground state.", "In a crystal of molecules, the gap in r²SCAN+rVV10 was typically 35 to 45% narrower than by G₀W₀ in our tests."], "structure": {"cell": {"a": 7.303, "b": 9.806, "c": 10.608, "alpha": 112.72, "beta": 90.05, "gamma": 98.42}, "sites": [["N", "2i", 0.1452, 0.2951, 0.1574], ["N", "2i", 0.2073, 0.168, 0.2727], ["N", "2i", 0.2857, 0.8291, 0.6617], ["N", "2i", 0.3412, 0.6999, 0.7762], ["H", "2i", -0.0115, 0.2614, 0.979], ["H", "2i", 0.0631, 0.4828, 0.3205], ["H", "2i", 0.0811, 0.4512, 0.0838], ["H", "2i", 0.1409, 0.3159, 0.4714], ["H", "2i", 0.1405, 0.9667, 0.3037], ["H", "2i", 0.1395, 0.9006, 0.5361], ["H", "2i", 0.1829, 0.0294, 0.7105], ["H", "2i", 0.2263, 0.3261, 0.9793], ["H", "2i", 0.2648, 0.5497, 0.8695], ["H", "2i", 0.3236, 0.1012, 0.4138], ["H", "2i", 0.3288, 0.6725, 0.461], ["H", "2i", 0.342, 0.7409, 0.9822], ["H", "2i", 0.3186, 0.2946, 0.6858], ["H", "2i", 0.3605, -0.0036, 0.239], ["H", "2i", 0.3219, 0.7136, 0.2152], ["H", "2i", 0.3648, 1.0053, 0.5973], ["H", "2i", 0.3973, 0.5032, 0.6109], ["H", "2i", 0.4624, 0.2042, 0.8238], ["H", "2i", 0.4765, 0.5983, 0.113], ["H", "2i", 0.5048, 0.6273, 0.8907], ["Au", "2i", 0.2546, 0.0015, 0.9681], ["C", "2i", 0.1123, 0.3767, 0.2914], ["C", "2i", 0.1083, 0.3361, 0.0431], ["C", "2i", 0.1515, 0.296, 0.3643], ["C", "2i", 0.203, 0.1654, 0.1442], ["C", "2i", 0.2404, 0.9483, 0.624], ["C", "2i", 0.2603, 0.0504, 0.3096], ["C", "2i", 0.2959, 0.834, 0.7908], ["C", "2i", 0.3245, 0.6951, 0.5685], ["C", "2i", 0.36, 0.6133, 0.6411], ["C", "2i", 0.3643, 0.6509, 0.8868], ["C", "2i", 0.4682, 0.7029, 0.2012], ["O", "2i", 0.4534, 0.2965, 0.6769], ["Cl", "2i", 0.04, 0.2953, 0.7038]], "relaxed_in": "r²SCAN+rVV10", "starting_structure": "a measured one from the Crystallography Open Database"}, "values": {"r²SCAN_gap_without_the_coupling_eV": 3.23, "r²SCAN_gap_with_the_coupling_eV": 3.16, "valence_top_at": "zone-boundary point k = (0.5, −0.5, 0)", "conduction_bottom_at": "zone-boundary point k = (0, 0.5, 0)", "valence_spin_splitting_meV": 0, "valence_spin_splitting_coefficient_α_eV_Å": 0, "conduction_spin_splitting_meV": 0, "conduction_spin_splitting_coefficient_α_eV_Å": 0}, "ground_state": {"method": "r²SCAN+rVV10", "program": "dft", "energy_above_hull_meV_per_atom": 187, "magnetic_order": "none"}, "notes_on_the_results": {"notes": ["Without the coupling, neither edge is a threefold level that lies clear of the other bands, so no split-off energy is given."]}, "run_times": {"this_property": ["r²SCAN single point, 2 runs (76 atoms): 8 s (18 k-points) and 16 s (60 k-points) on 16 vCPUs (AMD EPYC).", "r²SCAN single point with band energies, 3 runs (76 atoms, 18 k-points): from 11 s (bands at 15 k-points) to 17 s (bands at 66 k-points) on 16 vCPUs (AMD EPYC), summing to 42 s.", "r²SCAN+SOC single point with band energies (76 atoms, 18 k-points, with a search for the band edges over many further k-points): 28 s on 16 vCPUs (AMD EPYC).", "Together these used 25 vCPU-minutes."]}}